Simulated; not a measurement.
{"formula": "K4SnAs2F14", "space_group": "P-1", "property": "band gap", "method": {"name": "HSE06, without phonons or spin–orbit coupling, but for the values that name the coupling", "program": "dft"}, "notes": ["The change that spin–orbit coupling makes to the gap is from HSE06 made self-consistent with it.", "Coordinates of k are in the reciprocal axes of the conventional cell."], "values": {"band_gap_eV": 6.43, "gap_type": "direct", "valence_top_at": "zone-boundary point k = (0.5, −0.5, 0)", "conduction_bottom_at": "zone-boundary point k = (0.5, −0.5, 0)", "least_direct_gap_eV": 6.43, "band_gap_with_spin_orbit_eV": 6.43, "least_direct_gap_with_spin_orbit_eV": 6.43}, "structure": {"cell": {"a": 6.732, "b": 7.258, "c": 7.588, "alpha": 92.51, "beta": 90.56, "gamma": 115}, "sites": [["K", "2i", 0.1542, 0.249, 0.5874], ["K", "2i", 0.2911, 0.5578, 0.1334], ["Sn", "1a", 0, 0, 0], ["As", "2i", 0.3623, 0.7867, 0.6716], ["F", "2i", 0.052, 0.7585, 0.0531], ["F", "2i", 0.0818, 0.6096, 0.6695], ["F", "2i", 0.1257, 0.127, 0.2345], ["F", "2i", 0.2644, 0.9219, 0.5061], ["F", "2i", 0.2888, 0.1335, 0.8913], ["F", "2i", 0.4023, 0.5752, 0.7972], ["F", "2i", 0.415, 0.6611, 0.483]], "relaxed_in": "r²SCAN", "starting_structure": "a guess, made by putting other elements into another crystal's structure, and relaxing or resizing it with learned potentials"}, "ground_state": {"method": "r²SCAN", "program": "dft", "energy_above_hull_meV_per_atom": 0, "band_gap_eV": 5.39, "band_gap_with_spin_orbit_eV": 5.38, "magnetic_order": "none"}, "notes_on_the_results": {"notes": ["The valence bands are as high at the zone-boundary point k = (0.5, −0.5, 0.5), to within 0.01 eV."], "on_the_method": {"known_error": "In our tests on 19 halides to which it gave over 6 eV, HSE06 was 2 eV narrower than the measured gap on average."}}, "run_times": {"this_property": ["HSE06 single point with band energies, 2 runs (21 atoms): 16 s (18 k-points, bands at 2 k-points) and 21 s (3×3×3 k-mesh, bands at 7 k-points) on 16 vCPUs (AMD EPYC).", "HSE06+SOC single point with band energies (21 atoms, 18 k-points, bands at 2 k-points): 61 s on 32 vCPUs (AMD EPYC).", "Together these used 42 vCPU-minutes."]}}